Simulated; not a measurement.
{"material": "Pm-3m NdZn(100) on C2/m NbSb₂(20-1)", "family": "joints between two conductors", "design": {"substrate": "NbSb2", "film": "NdZn", "fit": 1}, "method": "One abrupt interface between two stoichiometric slabs in vacuum, at 0 K, with the film strained to the substrate. Indices are on the axes of each space group's standard setting. Each crystal was relaxed beforehand in r²SCAN+rVV10 in VASP. The learned potential PET-MAD ranked its faces and endings, and with D3 chose the arrangement, and but for magnetic metals and some other magnets set the film's thinning and inner displacements and each slab's far face, which DFT holds as they are. r²SCAN+rVV10 in our DFT code (PAW, 480 eV, dipole correction) relaxed up to 6 Å on each side of the interface, and the same atoms of each slab alone, for up to three pairs of endings. The values are those of the pair with the highest work of separation less the cost of its two cuts, which is the potential's less what the bare slabs gain in DFT.", "check_against_measurements": {"summary": "The works were compared with published values for 30 pairs. The 6 pairs of solid elements, whose values rest on estimated surface energies, were 0.27 J/m² off (root mean square), but the 24 of a metal on a carbide, nitride or boride, mostly measured as liquid drops and then raised by 28% (the median by which the solid metals' calculated surface energies exceed their liquids' measured surface tensions), were 1.3 J/m² too high on average, and their differences hardly beat predicting none (1.15 against 1.26 J/m²). The work functions of 41 faces, nearly all of elements, were 0.31 eV off, and 0.11 eV too low on average. Works between other compounds, and the distance, are unchecked. About a fifth of the library was added after this comparison: most of its magnets, ordered alloys and semimetals, every crystal of over 24 atoms, and those with Pr, Nd or a noble gas.", "properties": {"work of separation": {"bar": "missed, with an error in a change of 1.18 J/m², against a bar of 0.45 and 1.44 for predicting no change", "least_change_taken_as_resolved": "1.45 J/m²"}, "contact potential": {"bar": "missed, with an error in a change of 0.41 eV, against a bar of 0.30 and 0.82 for predicting no change", "least_change_taken_as_resolved": "0.45 eV"}}}, "warnings": ["The 4f electrons of Nd are held in the core, as for a trivalent atom, by pslibrary's PAW files with an added f projector that was set by agreement with VASP.", "Nothing tests how far the two crystals would react in time, or whether this interface could be grown. Other faces, endings or oxygen contents can give very different values."], "caution": "Some of these results are doubtful; see the notes after them.", "substrate": {"formula": "NbSb2", "space_group": "C2/m", "lattice_lengths_A": [10.262, 3.658, 8.371], "face": "(20-1)", "cells_in_the_ending": 1, "outer_planes_before_relaxing": "Sb, Sb at 0.3 Å, Nb at 1.0 Å, Nb at 2.1 Å", "on_the_relaxed_bare_face": "each element's outermost atom lies at a depth of 0.0 Å for Sb and 1.0 Å for Nb", "bare_work_function_eV": 4.83}, "film": {"formula": "NdZn", "space_group": "Pm-3m", "lattice_lengths_A": [3.652, 3.652, 3.652], "face": "(100)", "cells_in_the_ending": 1, "outer_planes_before_relaxing": "Nd, Zn at 1.8 Å", "on_the_relaxed_bare_face": "each element's outermost atom lies at a depth of 0.0 Å for Nd and 1.6 Å for Zn", "note": "The lattice lengths are the unstrained crystal's, and the bare levels the strained film's.", "bare_work_function_eV": 3.05}, "fit": "4 cells of NdZn(100) on 2 of NbSb₂(20-1), with [010] along [010], in 53.4 Å² and 68 atoms; the film is strained by +0.2% and +0.0% in the plane and −0.1% along its normal", "values": {"work_of_separation_J_per_m2": 2.5, "shortest_distance_across_A": 3.09, "contact_potential_eV": -1.77}, "standard_errors": {}, "definitions": {"work_of_separation_J_per_m2": "The energy to part the interface into two relaxed slabs, with the film still strained.", "shortest_distance_across_A": "The shortest distance between an atom of the substrate and one of the film.", "contact_potential_eV": "The film's work function less the substrate's, on the bare faces that join."}, "search": ["the learned potential PET-MAD, with D3's dispersion, relaxed 32 placings of 2 pairs of endings, and has a work of separation of 2.57 J/m² for this one", "NbSb₂ ends, before relaxing and in one cell of its face, in Sb, Sb at 0.3 Å, Nb at 1.0 Å, Nb at 2.1 Å", "NdZn ends, before relaxing and in one cell of its face, in Nd, Zn at 1.8 Å", "the potential has no spin, and was given La in place of Nd"], "other_endings": ["in the same DFT with NdZn ending in Zn, Nd at 1.8 Å, which ranks 0.47 J/m² behind: contact potential −0.65 eV and work of separation 2.05 J/m², with a bare work function of 4.17 eV for NdZn and Zn–Sb nearest across (its joined cell's furthest atom, of Zn, moved 0.66 Å)"], "bonding": "shortest distance across 3.09 Å (Nd–Sb, the film's atom first); contacts within 1.17 times their covalent radii and 0.7 Å of both atoms' shortest: Nd–Sb 18.7 per nm² at 3.09–3.37 Å, Nd–Nb 3.7 per nm² at 3.48–3.50 Å", "structure": {"cell_A": [[3.658, 0.0, 0.0], [0.0, 14.609, 0.0], [0.0, 0.0, 43.2]], "symbols": "Sb Sb Nb Nb Sb Sb Sb Sb Nb Nb Sb Sb Sb Sb Nb Nb Sb Sb Sb Sb Nb Nb Sb Sb Sb Sb Nb Nb Sb Sb Sb Sb Nb Nb Sb Sb Zn Nd Zn Nd Zn Nd Zn Nd Zn Nd Zn Nd Zn Nd Zn Nd Zn Nd Zn Nd Zn Nd Zn Nd Zn Nd Zn Nd Zn Nd Zn Nd", "substrate_atoms": 36, "positions_from_the_learned_potential_A": [[3.65, 6.52, 7.28], [3.65, 2.41, 7.53], [1.82, 4.52, 8.35], [3.65, 0.12, 9.45], [1.82, 2.21, 9.99], [3.65, 5.36, 10.38], [1.83, 7.26, 12.35], [1.83, 3.1, 12.67], [3.66, 5.18, 13.31], [1.83, 0.81, 14.46], [0.0, 2.89, 15.1], [1.83, 6.04, 15.42], [1.83, 0.62, 17.35], [3.63, 3.79, 17.75], [1.8, 5.86, 18.39], [0.01, 1.48, 19.37], [1.76, 3.52, 20.29], [3.66, 6.85, 20.45], [1.82, 13.83, 7.28], [1.82, 9.72, 7.53], [3.65, 11.83, 8.35], [1.82, 7.43, 9.45], [3.65, 9.52, 9.99], [1.82, 12.66, 10.38], [-0.0, 14.56, 12.35], [-0.0, 10.4, 12.67], [1.83, 12.49, 13.31], [0.0, 8.11, 14.46], [1.83, 10.2, 15.1], [-0.0, 13.34, 15.42], [3.65, 7.93, 17.35], [1.86, 11.1, 17.75], [0.02, 13.17, 18.39], [1.82, 8.78, 19.38], [0.06, 10.83, 20.28], [1.82, 14.17, 20.46], [0.93, 11.04, 35.92], [2.75, 12.87, 34.18], [0.93, 11.05, 32.28], [2.75, 12.88, 30.36], [0.92, 11.05, 28.54], [2.67, 12.85, 26.53], [0.99, 10.78, 24.74], [3.65, 12.87, 22.79], [0.93, 7.39, 35.92], [2.75, 9.22, 34.18], [0.93, 7.4, 32.28], [2.75, 9.22, 30.36], [0.92, 7.4, 28.54], [2.75, 9.23, 26.74], [0.86, 7.61, 24.81], [2.75, 9.14, 22.7], [0.93, 3.74, 35.92], [2.75, 5.56, 34.18], [0.93, 3.74, 32.28], [2.75, 5.57, 30.36], [0.92, 3.75, 28.54], [2.84, 5.56, 26.52], [0.88, 3.49, 24.75], [1.84, 5.58, 22.79], [0.93, 0.09, 35.92], [2.75, 1.91, 34.18], [0.93, 0.09, 32.28], [2.75, 1.92, 30.36], [0.92, 0.09, 28.54], [2.75, 1.93, 26.73], [1.0, 0.29, 24.81], [2.79, 1.84, 22.71]], "relaxed_positions_A": [[3.65, 6.52, 7.28], [3.65, 2.41, 7.53], [1.82, 4.52, 8.35], [3.65, 0.12, 9.45], [1.82, 2.21, 9.99], [3.65, 5.36, 10.38], [1.83, 7.26, 12.35], [1.83, 3.1, 12.67], [3.66, 5.18, 13.31], [1.83, 0.81, 14.46], [0.0, 2.89, 15.1], [1.83, 6.04, 15.42], [1.83, 0.58, 17.37], [3.62, 3.78, 17.81], [1.81, 5.86, 18.43], [-0.02, 1.47, 19.42], [1.75, 3.48, 20.36], [3.68, 6.86, 20.48], [1.82, 13.83, 7.28], [1.82, 9.72, 7.53], [3.65, 11.83, 8.35], [1.82, 7.43, 9.45], [3.65, 9.52, 9.99], [1.82, 12.66, 10.38], [0.0, 14.56, 12.35], [0.0, 10.4, 12.67], [1.83, 12.49, 13.31], [0.0, 8.11, 14.46], [1.83, 10.2, 15.1], [0.0, 13.34, 15.42], [3.65, 7.89, 17.38], [1.87, 11.09, 17.81], [0.02, 13.17, 18.43], [1.85, 8.77, 19.43], [0.08, 10.79, 20.36], [1.81, 14.17, 20.48], [0.95, 10.97, 35.69], [2.77, 12.79, 33.95], [0.94, 10.97, 32.05], [2.77, 12.8, 30.13], [0.94, 10.97, 28.3], [2.75, 12.79, 26.44], [1.0, 10.87, 24.7], [3.57, 12.89, 22.72], [0.95, 7.31, 35.69], [2.77, 9.14, 33.95], [0.94, 7.32, 32.05], [2.77, 9.15, 30.13], [0.94, 7.32, 28.3], [2.76, 9.15, 26.54], [0.84, 7.45, 24.77], [2.77, 9.12, 22.78], [0.95, 3.66, 35.69], [2.77, 5.49, 33.95], [0.94, 3.67, 32.05], [2.77, 5.5, 30.13], [0.94, 3.67, 28.3], [2.78, 5.48, 26.44], [0.88, 3.55, 24.71], [1.9, 5.59, 22.71], [0.95, 0.01, 35.69], [2.77, 1.84, 33.95], [0.94, 0.02, 32.05], [2.77, 1.84, 30.13], [0.94, 0.02, 28.3], [2.78, 1.84, 26.54], [1.03, 0.14, 24.76], [2.76, 1.83, 22.77]], "largest_force_eV_per_A": 0.078}, "notes_on_the_results": {"warnings": ["NbSb₂ has few states at its Fermi level, which its faces, strain or doping can therefore move, and it's calculated without spin–orbit coupling."]}, "run_times": ["structure search with the learned potential PET-MAD and D3 (68 atoms): 104 s on 16 vCPUs (Intel Xeon).", "r²SCAN+rVV10 relaxation of a slab in our DFT code, 4 runs (32 to 68 atoms): 66 to 190 s each on 16 vCPUs (AMD EPYC, Intel Xeon).", "r²SCAN+rVV10 single point of a slab in our DFT code (68 atoms): 245 s on 60 vCPUs (Intel Xeon).", "r²SCAN+rVV10 single point of a slab in our DFT code, 2 runs (32 to 36 atoms): 163 to 175 s each on 16 vCPUs (AMD EPYC, Intel Xeon).", "r²SCAN+rVV10 relaxation of a slab in our DFT code (68 atoms): 2,357 s on 16 vCPUs (Intel Xeon).", "r²SCAN+rVV10 single point of a slab in our DFT code (68 atoms): 762 s on 60 vCPUs (AMD EPYC).", "r²SCAN+rVV10 single point of a slab in our DFT code (32 atoms): 355 s on 16 vCPUs (AMD EPYC)."]}